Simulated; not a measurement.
{"formula": "BaCu2SnS4", "space_group": "P3_121", "property": "surface energy and band edges", "of": {"face": "(1 0 -1 0)", "terminations": ["half a plane of S, with Sn at 0.33 Å, S at 0.62 Å and Cu at 0.74 Å beneath it as cut", "half a plane of S, with S at 0.68 Å and CuS at 0.96 Å beneath it as cut"]}, "method": {"name": "r²SCAN on a slab, with HSE06 for the band edges that are marked so", "program": "dft", "known_error": "We haven't tested such a face's values against measurement."}, "notes": ["The surface stress is rough: in our test on one face of a metal, it went from 0.8 to 1.9 N/m with the mesh and the thickness.", "The cut leaves half of one plane on each side, and a face that ends in a whole plane can have very different values.", "The cut breaks 6.0 Ba–S (3.21 to 3.32 Å), 4.0 Cu–S (2.31 to 2.36 Å) and 2.5 Sn–S (2.43 Å) bonds per nm², for the two new faces together.", "The slab's two sides differ, so its energy and stress are their means, and any pair of numbers is in the order of the terminations.", "The slab is bare and stoichiometric. A learned potential (PET-OMat) chose its cut and starting positions, from which r²SCAN relaxed it, with its middle held. A reconstruction may have been missed.", "The values leave out spin–orbit coupling.", "The remaining notes are on the crystal's structure and ground state.", "r²SCAN puts Cu's and Ag's filled d levels too high, so such a compound's gap is typically 0.6 to 1.1 eV too narrow, and can close."], "caution": "Some of these results are doubtful; see the notes after them.", "values": {"mean_surface_energy_J_per_m2": 0.56, "ionisation_energy_eV": null, "electron_affinity_eV": null, "mean_tensile_surface_stress_averaged_over_directions_N_per_m": 0.2, "outer_atoms_move_out_from_slab_middle_A": [{"S": -0.1}, {"S": -0.73}]}, "structure": {"cell": {"a": 6.389, "c": 15.718}, "sites": [["Ba", "3a", 0.4261, 0, "1/3"], ["Cu", "6c", 0.0635, 0.4321, 0.4214], ["Sn", "3b", 0.2945, 0, "5/6"], ["S", "6c", 0.0601, 0.5582, 0.0469], ["S", "6c", 0.1124, 0.7653, 0.502]], "relaxed_in": "r²SCAN", "starting_structure": "a calculated one from the Materials Project", "slab": {"atoms": 144, "thickness_A": 16.6, "surface_cell": {"a": 6.39, "b": 31.44, "gamma": 90.0}}}, "ground_state": {"method": "r²SCAN", "program": "dft", "energy_above_hull_meV_per_atom": 0, "magnetic_order": "none"}, "notes_on_the_results": {"notes": ["Once relaxed, the slab seems to have an electric field inside, which tilts its levels from one face to the other. So its levels are unreliable, and aren't given as values.", "Relaxing forms new S–S bonds of 2.11 Å.", "It moves S atoms by up to 1.1 Å, so the values are of a face that has rearranged, and may no longer end as it was cut.", "The slab has next to no gap, because its faces have states of their own or charge passes between them. Moments or a larger reconstruction could open a gap and lower the energy.", "Another cut of this face gives 0.56 J/m², as the mean of its two sides."]}, "run_times": {"this_property": ["The learned potential PET-OMat, first guess at the structure, which DFT may not use (24 atoms): 8 s on 4 vCPUs (AMD EPYC).", "The learned potential PET-OMat, screening and relaxations of candidate slabs, 3 runs (at most 128 atoms): from 2.4 min (1 face) to 13 min (13 faces) on 16 vCPUs, summing to 23 min.", "r²SCAN single point, 29 runs: from 21 s (48 atoms, 6 k-points, cell with vacuum) to 12 min (144 atoms, 18 k-points, cell with vacuum) on 16 vCPUs, summing to 98 min.", "r²SCAN single point, 2 runs (24 atoms, 70 k-points): 1.7 to 1.9 min each on 4 vCPUs (AMD EPYC).", "r²SCAN relaxation in a fixed cell, 8 runs (cell with vacuum): from 50 s (48 atoms, 8 k-points, 5 steps) to 9.4 min (96 atoms, 12 k-points, 8 steps) on 16 vCPUs (AMD EPYC), summing to 27 min.", "r²SCAN relaxation in a fixed cell, 2 runs (144 atoms, 12 k-points, cell with vacuum): 6.7 min (6 steps) and 8.2 min (7 steps) on 32 vCPUs (AMD EPYC).", "r²SCAN single point with band energies, 4 runs (cell with vacuum): from 2.8 min (72 atoms, 10 k-points, bands at 17 k-points) to 15 min (144 atoms, 18 k-points, bands at 11 k-points) on 16 vCPUs (AMD EPYC), summing to 36 min.", "r²SCAN single point with band energies, 2 runs (24 atoms, bands at 1 k-point): 21 s (36 k-points) and 27 s (50 k-points) on 4 vCPUs (AMD EPYC).", "HSE06 single point with band energies (24 atoms, 36 k-points, bands at 1 k-point): 1.7 min on 16 vCPUs (Intel Xeon).", "HSE06 single point (96 atoms, 4 k-points, cell with vacuum): 11 min on 32 vCPUs (Intel Xeon).", "HSE06 single point, 3 runs (cell with vacuum): from 2.8 min (48 atoms, 6 k-points) to 31 min (96 atoms, 4 k-points) on 16 vCPUs, summing to 38 min.", "Together these used 74 vCPU-hours.", "These runs were for 6 cuts of its faces together."]}}